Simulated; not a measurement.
{"formula": "PbInTiBr6", "space_group": "P1", "property": "band gap", "method": {"name": "HSE06, without phonons or spin–orbit coupling, but for the values that name the coupling", "program": "dft", "known_error": "In our tests on 44 magnetic insulators of 3d metals, HSE06 missed the measured gap, mostly an edge of absorption, by 0.7 eV on average, and was usually too wide."}, "notes": ["The least direct gap is taken within one spin.", "HSE06 can hold up moments and open a false gap in a compound that is really a metal, as many with one d electron or a mixed valence are.", "That is with the moments along c, and is only an estimate, since a magnet's band edges may be other states in the two methods.", "Coordinates of k are in the reciprocal axes of the conventional cell.", "The remaining notes are on the crystal's structure and ground state.", "r²SCAN+U+rVV10 can choose the wrong magnetic order, or give one to a crystal that really has none.", "A U can give moments to a compound with one d electron that really has none, as it does the metal SrVO₃, and VO₂, whose ions really pair.", "With a U, an order of the d orbitals can distort a crystal far more than it really does."], "caution": "The crystal's structure or ground state is in some doubt; see the notes after the results.", "values": {"band_gap_eV": 2.21, "gap_type": "indirect, but nearly direct", "valence_top_at": "zone-boundary point k = (0.5, 0, 0)", "conduction_bottom_at": "Γ", "least_direct_gap_eV": 2.22, "least_direct_gap_at": "zone-boundary point k = (0.5, 0, 0)", "band_gap_with_spin_orbit_eV": 2.17, "sizes_of_the_largest_moments_within_atomic_spheres_μB": {"Ti": 0.86}}, "structure": {"cell": {"a": 6.011, "b": 7.243, "c": 7.259, "alpha": 60.75, "beta": 89.57, "gamma": 89.92}, "sites": [["Pb", "1a", 0, 0, 0], ["In", "1a", 0.7288, 0.6765, 0.6677], ["Ti", "1a", 0.9143, 0.3403, 0.3324], ["Br", "1a", 0.1425, 0.0015, 0.415], ["Br", "1a", 0.1446, 0.4245, 0.5742], ["Br", "1a", 0.1466, 0.5871, 0.9972], ["Br", "1a", 0.6597, 0.1143, 0.668], ["Br", "1a", 0.6611, 0.2346, 0.1123], ["Br", "1a", 0.6616, 0.6736, 0.2275]], "relaxed_in": "r²SCAN+U+rVV10 (U = 1.4 eV on Ti)", "starting_structure": "a calculated one from the Alexandria database"}, "ground_state": {"method": "r²SCAN+U+rVV10", "program": "dft", "energy_above_hull_meV_per_atom": 27, "band_gap_eV": 1.43, "band_gap_with_spin_orbit_eV": 1.39, "magnetic_order": "ferromagnetic", "kind_of_order_is_decided_in_this_method": false}, "notes_on_the_results": {"notes": ["Both edges belong to the majority spin.", "The gap with spin–orbit coupling is HSE06's, less the 0.04 eV that the coupling takes from the gap in r²SCAN+U+rVV10 on this structure.", "The remaining notes are on the crystal's structure and ground state.", "The crystal's relaxation moved far from the starting structure.", "The crystal's relaxation began in space group P312 with 9 atoms in the primitive cell, and didn't keep that symmetry.", "The magnetic order is undecided, since the lowest states are too close to rank with confidence.", "The gap depends on the order: in r²SCAN+U+rVV10 and on the same k-points, another state, with opposed spins and no net moment, has a gap that is 0.13 eV wider."]}, "run_times": {"this_property": ["HSE06 single point with band energies (9 atoms, 36 k-points, bands at 7 k-points, spin-polarised): 1.9 min on 16 vCPUs (Intel Xeon)."]}}